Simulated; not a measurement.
{"material": "monolayer antimonene on Zr(10-10)", "family": "contacts to monolayer semiconductors", "design": {"channel": "antimonene", "contact": "Zr", "face": "(10-10)"}, "system": "monolayer antimonene on Zr(10-10)", "channel": "antimonene", "contact": "Zr", "contact_structure": "hcp", "contact_face": "(10-10)", "method": "One unstrained sheet on a slab of the contact, relaxed in r²SCAN+rVV10 by our DFT code, with 0.1 eV of Gaussian smearing, from a structure that the learned potential PET-MAD had chosen and relaxed. The free sheet's HSE06 band edges, with spin–orbit shifts from r²SCAN in VASP, are placed by the electrostatic potential at the sheet's innermost atoms. The values are the cells' weighted mean.", "check_against_measurements": {"summary": "Against published spectra of 18 monolayers on clean conductors (such as those of Bruix et al.), hole barriers were 0.20 eV off (root mean square, and 0.64 at worst), and the change from one channel to another 0.13 eV off, while three monolayer transistors' electron barriers (Xing et al. and Liu et al.) were 0.16 to 0.63 eV under the calculated ones. The change from one contact to another is much less sure: in those spectra it was 0.23 eV off, no better than predicting no change (0.20), and in devices, mostly of thicker flakes that were calculated as one sheet, it was 0.34 eV off against 0.42, a gain that rests on one laboratory's series, with only 5 of 14 large calculated changes measured at half their size or more. One more measured contact gave no result, as its relaxation didn't settle. A later comparison, with one spectrum each of MoSSe, WSSe, PtTe₂, phosphorene, arsenene and PbI₂ (such as that of Sakano et al.), was worse: their hole barriers were 0.38 eV off (0.73 for phosphorene), and a change of channel 0.41 eV, against 0.73 for predicting none. Beyond those, only the dichalcogenides of Mo and W, PtSe₂, InSe and GaSe were compared. The other properties, the metallic compounds and most of the other contacts weren't.", "properties": {"electron barrier": {"bar": "missed, with an error of 0.23 eV in a change of contact in spectra, against 0.20 for predicting no change, though it met the bar in devices and, over all the spectra, for a change of channel", "least_change_taken_as_resolved": "0.45 eV"}, "hole barrier": {"bar": "missed, with an error of 0.23 eV in a change of contact in spectra, against 0.20 for predicting no change, though it met the bar in devices and, over all the spectra, for a change of channel", "least_change_taken_as_resolved": "0.45 eV"}}, "failed": {"a barrier's change between two contacts, against spectra": "an error in a change of 0.23 eV, against a bar of 0.40 and 0.20 for predicting no change, though it beat that against devices"}}, "limits": "This is an ideal, clean and static contact to an undoped sheet, unlike a metal that is evaporated straight onto one. The free sheet's edges are moved rigidly, which leaves out the contact's screening of the gap and the mixing of their states. Barriers read from transistors can be far lower. Only pure Fe, Co and Ni have spin, and no charge density wave is looked for, though a contact's free top layer can relax into one. The sheet can shift one thin slab's work function by up to about 0.3 eV.", "caution": "Some of these results are doubtful; see the notes after them.", "definitions": "The electron barrier is the sheet's conduction edge less the Fermi level, and the hole barrier the Fermi level less its valence edge. The spacing is between the two facing planes of atoms. The work of separation parts the two without letting either relax.", "free_sheet": {"structure": "buckled honeycomb", "lattice_A": [4.071, 4.071], "ionisation_energy_eV": 4.9, "electron_affinity_eV": 3.431}, "values": {"electron_barrier_eV": 1.215, "hole_barrier_eV": 0.254, "work_function_of_slab_underside_eV": 3.699, "vacuum_level_change_on_adding_sheet_eV": 0.809, "rigid_work_of_separation_J_per_m2": 5.246, "spacing_between_outer_planes_A": 1.244}, "cells": [{"contact_thickness": "6 planes", "contact_strains": [0.0156, -0.0279], "area_A2": 114.8, "weight": 0.5, "values": {"electron_barrier_eV": 1.219, "hole_barrier_eV": 0.25, "work_function_of_slab_underside_eV": 3.659, "vacuum_level_change_on_adding_sheet_eV": 0.82, "rigid_work_of_separation_J_per_m2": 5.326, "spacing_between_outer_planes_A": 1.327}, "largest_force_eV_per_A": 0.038, "structure_from_learned_potential": {"cell_A": [[-2.035, 10.576, 0.0], [-10.177, -3.525, 0.0], [0.0, 0.0, 25.732]], "symbols": ["Sb", "Sb", "Sb", "Sb", "Sb", "Sb", "Sb", "Sb", "Sb", "Sb", "Sb", "Sb", "Sb", "Sb", "Sb", "Sb", "Zr", "Zr", "Zr", "Zr", "Zr", "Zr", "Zr", "Zr", "Zr", "Zr", "Zr", "Zr", "Zr", "Zr", "Zr", "Zr", "Zr", "Zr", "Zr", "Zr", "Zr", "Zr", "Zr", "Zr", "Zr", "Zr", "Zr", "Zr", "Zr", "Zr", "Zr", "Zr", "Zr", "Zr", "Zr", "Zr", "Zr", "Zr", "Zr", "Zr", "Zr", "Zr"], "positions_A": [[-16.451, 4.72, 16.943], [-14.755, 6.582, 18.445], [-18.498, 8.867, 16.092], [-15.686, 10.122, 16.548], [-12.865, 3.162, 15.119], [-10.803, 6.389, 16.663], [-16.131, 7.273, 14.874], [-13.135, 8.659, 17.008], [-15.045, 12.946, 17.833], [-14.4, 15.676, 18.732], [-7.854, 5.572, 14.864], [-5.625, 5.448, 17.002], [-12.161, 7.074, 13.456], [-9.193, 9.141, 16.778], [-11.586, 10.621, 15.164], [-11.715, 13.277, 16.226], [-1.437, -1.079, 15.722], [-1.903, 2.242, 14.09], [-6.56, -0.554, 14.019], [-4.47, 4.569, 14.107], [-7.968, 2.35, 13.809], [-5.856, 7.563, 14.061], [-10.453, 4.675, 14.136], [-3.023, 7.722, 12.477], [-2.867, -0.47, 12.361], [-9.119, 7.299, 12.624], [-4.997, 2.018, 12.574], [-9.183, -0.735, 12.415], [-7.056, 4.771, 12.277], [-11.211, 1.734, 12.882], [-11.194, 5.792, 10.966], [-1.018, 1.259, 10.966], [-5.088, -1.763, 10.966], [-3.053, 3.777, 10.966], [-7.124, 0.755, 10.966], [-5.088, 6.295, 10.966], [-9.159, 3.274, 10.966], [-2.035, 6.547, 9.692], [-4.071, 9.065, 9.692], [-8.141, 6.043, 9.692], [-4.071, 1.007, 9.692], [-8.141, -2.014, 9.692], [-6.106, 3.525, 9.692], [-10.177, 0.504, 9.692], [-10.177, 4.532, 8.094], [0.0, 0.0, 8.094], [-6.106, 7.554, 8.094], [-2.035, 2.518, 8.094], [-6.106, -0.504, 8.094], [-4.071, 5.036, 8.094], [-8.141, 2.014, 8.094], [-11.194, 1.763, 7.0], [-3.053, 7.806, 7.0], [-7.124, 4.784, 7.0], [-3.053, -0.252, 7.0], [-9.159, 7.302, 7.0], [-5.088, 2.266, 7.0], [-9.159, -0.755, 7.0]]}, "structure_after_dft": {"cell_A": [[-2.035, 10.576, 0.0], [-10.177, -3.525, 0.0], [0.0, 0.0, 25.732]], "symbols": ["Sb", "Sb", "Sb", "Sb", "Sb", "Sb", "Sb", "Sb", "Sb", "Sb", "Sb", "Sb", "Sb", "Sb", "Sb", "Sb", "Zr", "Zr", "Zr", "Zr", "Zr", "Zr", "Zr", "Zr", "Zr", "Zr", "Zr", "Zr", "Zr", "Zr", "Zr", "Zr", "Zr", "Zr", "Zr", "Zr", "Zr", "Zr", "Zr", "Zr", "Zr", "Zr", "Zr", "Zr", "Zr", "Zr", "Zr", "Zr", "Zr", "Zr", "Zr", "Zr", "Zr", "Zr", "Zr", "Zr", "Zr", "Zr"], "positions_A": [[-16.413, 4.759, 16.924], [-14.854, 6.654, 18.448], [-18.796, 8.784, 16.226], [-15.948, 9.979, 16.34], [-12.695, 3.166, 15.059], [-10.881, 6.398, 16.754], [-16.158, 7.3, 14.912], [-13.151, 8.633, 16.975], [-15.012, 13.033, 17.762], [-14.518, 15.678, 18.765], [-7.993, 5.906, 14.831], [-5.543, 5.458, 16.75], [-12.152, 7.094, 13.506], [-9.11, 9.404, 16.802], [-11.656, 10.701, 15.118], [-11.541, 13.355, 16.285], [-1.44, -1.115, 15.721], [-1.931, 2.272, 14.038], [-6.589, -0.5, 13.977], [-4.313, 4.707, 13.88], [-8.01, 2.344, 13.702], [-5.735, 7.526, 14.08], [-10.41, 4.699, 14.109], [-3.051, 7.788, 12.432], [-2.913, -0.381, 12.375], [-9.175, 7.36, 12.495], [-4.99, 2.054, 12.537], [-9.175, -0.735, 12.388], [-7.07, 4.803, 12.315], [-11.201, 1.757, 12.723], [-11.194, 5.792, 11.011], [-1.018, 1.259, 11.011], [-5.088, -1.763, 11.011], [-3.053, 3.777, 11.011], [-7.124, 0.755, 11.011], [-5.088, 6.295, 11.011], [-9.159, 3.274, 11.011], [-2.035, 6.547, 9.719], [-4.071, 9.065, 9.719], [-8.141, 6.043, 9.719], [-4.071, 1.007, 9.719], [-8.141, -2.014, 9.719], [-6.106, 3.525, 9.719], [-10.177, 0.504, 9.719], [-10.177, 4.532, 8.114], [0.0, 0.0, 8.114], [-6.106, 7.554, 8.114], [-2.035, 2.518, 8.114], [-6.106, -0.504, 8.114], [-4.071, 5.036, 8.114], [-8.141, 2.014, 8.114], [-11.194, 1.763, 7.056], [-3.053, 7.806, 7.056], [-7.124, 4.784, 7.056], [-3.053, -0.252, 7.056], [-9.159, 7.302, 7.056], [-5.088, 2.266, 7.056], [-9.159, -0.755, 7.056]]}}, {"contact_thickness": "8 planes", "contact_strains": [0.0156, -0.0279], "area_A2": 114.8, "weight": 0.5, "values": {"electron_barrier_eV": 1.211, "hole_barrier_eV": 0.258, "work_function_of_slab_underside_eV": 3.739, "vacuum_level_change_on_adding_sheet_eV": 0.798, "rigid_work_of_separation_J_per_m2": 5.166, "spacing_between_outer_planes_A": 1.162}, "largest_force_eV_per_A": 0.026, "structure_from_learned_potential": {"cell_A": [[-2.035, 10.576, 0.0], [-10.177, -3.525, 0.0], [0.0, 0.0, 28.088]], "symbols": ["Sb", "Sb", "Sb", "Sb", "Sb", "Sb", "Sb", "Sb", "Sb", "Sb", "Sb", "Sb", "Sb", "Sb", "Sb", "Sb", "Zr", "Zr", "Zr", "Zr", "Zr", "Zr", "Zr", "Zr", "Zr", "Zr", "Zr", "Zr", "Zr", "Zr", "Zr", "Zr", "Zr", "Zr", "Zr", "Zr", "Zr", "Zr", "Zr", "Zr", "Zr", "Zr", "Zr", "Zr", "Zr", "Zr", "Zr", "Zr", "Zr", "Zr", "Zr", "Zr", "Zr", "Zr", "Zr", "Zr", "Zr", "Zr", "Zr", "Zr", "Zr", "Zr", "Zr", "Zr", "Zr", "Zr", "Zr", "Zr", "Zr", "Zr", "Zr", "Zr"], "positions_A": [[-17.831, 2.141, 17.955], [-17.602, 4.798, 19.195], [-20.373, 4.919, 17.917], [-18.996, 8.34, 19.432], [-14.696, 3.691, 19.048], [-12.075, 5.098, 19.019], [-15.869, 7.445, 17.774], [-15.612, 7.542, 20.593], [-20.286, 9.089, 16.253], [-17.95, 11.141, 19.826], [-12.06, 2.149, 17.717], [-9.297, 3.349, 19.74], [-12.944, 8.101, 19.467], [-11.146, 9.901, 20.978], [-15.146, 10.326, 19.584], [-13.074, 11.953, 21.088], [-0.131, -0.109, 16.662], [-1.938, 2.637, 16.757], [-6.271, -0.351, 16.816], [-4.578, 4.894, 17.115], [-9.56, 0.662, 18.34], [-5.974, 7.815, 16.568], [-10.088, 4.273, 16.886], [-2.958, 7.573, 15.564], [-2.966, -0.259, 15.146], [-9.114, 7.199, 15.412], [-4.997, 2.254, 15.49], [-9.099, -0.872, 15.393], [-7.077, 4.753, 15.285], [-11.015, 1.58, 15.189], [-11.194, 5.792, 13.713], [-1.018, 1.259, 13.713], [-5.088, -1.763, 13.713], [-3.053, 3.777, 13.713], [-7.124, 0.755, 13.713], [-5.088, 6.295, 13.713], [-9.159, 3.274, 13.713], [-2.035, 6.547, 12.572], [-4.071, 9.065, 12.572], [-8.141, 6.043, 12.572], [-4.071, 1.007, 12.572], [-8.141, -2.014, 12.572], [-6.106, 3.525, 12.572], [-10.177, 0.504, 12.572], [-10.177, 4.532, 10.819], [0.0, 0.0, 10.819], [-6.106, 7.554, 10.819], [-2.035, 2.518, 10.819], [-6.106, -0.504, 10.819], [-4.071, 5.036, 10.819], [-8.141, 2.014, 10.819], [-11.194, 1.763, 9.728], [-3.053, 7.806, 9.728], [-7.124, 4.784, 9.728], [-3.053, -0.252, 9.728], [-9.159, 7.302, 9.728], [-5.088, 2.266, 9.728], [-9.159, -0.755, 9.728], [-9.159, 3.274, 8.019], [-11.194, 5.792, 8.019], [-5.088, 6.295, 8.019], [-1.018, 1.259, 8.019], [-5.088, -1.763, 8.019], [-3.053, 3.777, 8.019], [-7.124, 0.755, 8.019], [-10.177, 0.504, 7.0], [-2.035, 6.547, 7.0], [-6.106, 3.525, 7.0], [-4.071, 9.065, 7.0], [-8.141, 6.043, 7.0], [-4.071, 1.007, 7.0], [-8.141, -2.014, 7.0]]}, "structure_after_dft": {"cell_A": [[-2.035, 10.576, 0.0], [-10.177, -3.525, 0.0], [0.0, 0.0, 28.088]], "symbols": ["Sb", "Sb", "Sb", "Sb", "Sb", "Sb", "Sb", "Sb", "Sb", "Sb", "Sb", "Sb", "Sb", "Sb", "Sb", "Sb", "Zr", "Zr", "Zr", "Zr", "Zr", "Zr", "Zr", "Zr", "Zr", "Zr", "Zr", "Zr", "Zr", "Zr", "Zr", "Zr", "Zr", "Zr", "Zr", "Zr", "Zr", "Zr", "Zr", "Zr", "Zr", "Zr", "Zr", "Zr", "Zr", "Zr", "Zr", "Zr", "Zr", "Zr", "Zr", "Zr", "Zr", "Zr", "Zr", "Zr", "Zr", "Zr", "Zr", "Zr", "Zr", "Zr", "Zr", "Zr", "Zr", "Zr", "Zr", "Zr", "Zr", "Zr", "Zr", "Zr"], "positions_A": [[-17.822, 2.142, 17.914], [-17.788, 4.802, 19.065], [-20.512, 4.956, 17.9], [-19.066, 8.249, 19.456], [-14.678, 3.808, 18.87], [-12.03, 5.066, 18.901], [-16.064, 7.531, 17.734], [-15.67, 7.685, 20.541], [-20.28, 9.074, 16.237], [-18.274, 11.028, 19.911], [-12.066, 2.166, 17.78], [-9.182, 3.262, 19.726], [-13.086, 8.195, 19.259], [-11.362, 9.727, 20.974], [-15.378, 10.384, 19.556], [-13.182, 11.873, 21.018], [-0.197, -0.158, 16.57], [-1.992, 2.64, 16.758], [-6.351, -0.368, 16.729], [-4.652, 4.876, 17.235], [-9.609, 0.64, 18.363], [-6.041, 7.874, 16.464], [-10.03, 4.188, 16.844], [-2.976, 7.55, 15.634], [-2.999, -0.196, 15.127], [-9.149, 7.211, 15.44], [-5.045, 2.315, 15.425], [-9.148, -0.862, 15.346], [-7.068, 4.757, 15.265], [-11.049, 1.618, 15.202], [-11.194, 5.792, 13.7], [-1.018, 1.259, 13.7], [-5.088, -1.763, 13.7], [-3.053, 3.777, 13.7], [-7.124, 0.755, 13.7], [-5.088, 6.295, 13.7], [-9.159, 3.274, 13.7], [-2.035, 6.547, 12.568], [-4.071, 9.065, 12.568], [-8.141, 6.043, 12.568], [-4.071, 1.007, 12.568], [-8.141, -2.014, 12.568], [-6.106, 3.525, 12.568], [-10.177, 0.504, 12.568], [-10.177, 4.532, 10.85], [0.0, 0.0, 10.85], [-6.106, 7.554, 10.85], [-2.035, 2.518, 10.85], [-6.106, -0.504, 10.85], [-4.071, 5.036, 10.85], [-8.141, 2.014, 10.85], [-11.194, 1.763, 9.771], [-3.053, 7.806, 9.771], [-7.124, 4.784, 9.771], [-3.053, -0.252, 9.771], [-9.159, 7.302, 9.771], [-5.088, 2.266, 9.771], [-9.159, -0.755, 9.771], [-9.159, 3.274, 8.029], [-11.194, 5.792, 8.029], [-5.088, 6.295, 8.029], [-1.018, 1.259, 8.029], [-5.088, -1.763, 8.029], [-3.053, 3.777, 8.029], [-7.124, 0.755, 8.029], [-10.177, 0.504, 7.07], [-2.035, 6.547, 7.07], [-6.106, 3.525, 7.07], [-4.071, 9.065, 7.07], [-8.141, 6.043, 7.07], [-4.071, 1.007, 7.07], [-8.141, -2.014, 7.07]]}}], "notes_on_the_results": {"notes": ["in the first cell, the contact's top atoms have rearranged, by up to 2.13 Å over the learned potential's relaxation and DFT's, while the slab's underside was held flat, so the barriers and the step in the vacuum level include any change that this makes in the contact", "in the first cell, the atoms of the sheet's lowest plane lie from −0.71 to 3.55 Å over the contact's top plane, and the barriers are means over places that differ by up to 0.52 eV", "in the second cell, the contact's top atoms have rearranged, by up to 2.13 Å over the learned potential's relaxation and DFT's, while the slab's underside was held flat, so the barriers and the step in the vacuum level include any change that this makes in the contact", "in the second cell, the atoms of the sheet's lowest plane lie from −0.76 to 2.56 Å over the contact's top plane, and the barriers are means over places that differ by up to 0.35 eV", "a bond in the sheet has changed by over 10%, so the barriers only say where the free sheet's edges would lie"]}, "run_times": ["starting structure from the learned potential PET-MAD, 2 runs (58 to 72 atoms): 84 to 122 s each on 16 vCPUs (AMD EPYC).", "r²SCAN+rVV10 relaxation in our DFT code, 2 runs (58 to 72 atoms): 1,033 to 1,205 s each on 16 vCPUs (Intel Xeon).", "r²SCAN+rVV10 single point in our DFT code (58 atoms): 138 s on 16 vCPUs (Intel Xeon).", "r²SCAN+rVV10 single points on the whole and its two parts in our DFT code, 2 runs (58 to 72 atoms): 278 to 429 s each on 16 vCPUs (AMD EPYC, Intel Xeon).", "r²SCAN+rVV10 single point in our DFT code (72 atoms): 156 s on 60 vCPUs (Intel Xeon)."]}